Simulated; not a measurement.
{"formula": "Rb3Pr2YSe6", "space_group": "C2/m", "property": "effective masses", "method": {"name": "r²SCAN+rVV10 without spin–orbit coupling or phonons, as the bare bands' conductivity masses, averaged over each edge's carriers at 300 K", "program": "Our DFT code and BoltzTraP2 26.3.1", "known_error": "We have no test with 4f electrons in the core, and in our tests against HSE06 with spin–orbit coupling, r²SCAN's mean masses were 8% off for the electrons of 12 semiconductors and 13% off for the holes of nine, which were mostly too light."}, "notes": ["A carrier's mass is the harmonic mean over directions.", "The distance to the next band is the least at one k-point, among the states within 0.1 eV of the edge.", "Real 4f levels, which are left out, can lie within the gap, and then take the place of a band edge.", "Coordinates of k are in the reciprocal axes of the conventional cell.", "The remaining notes are on the crystal's structure and ground state.", "Pr is calculated as trivalent, with its 4f electrons held in the core, so their moment and levels are left out. Its PAW file is pslibrary's, regenerated with an added f projector that was set by agreement with VASP.", "The gap in r²SCAN+rVV10 is usually too narrow, but the 4f levels that are left out, above all Pr's and Tb's, can really lie inside a wide gap, and make the real one narrower still."], "structure": {"cell": {"a": 7.474, "b": 12.945, "c": 8.294, "beta": 107.5}, "sites": [["Rb", "2a", 0, 0, 0], ["Rb", "4g", 0, 0.3312, 0], ["Pr", "4h", 0, 0.1664, 0.5], ["Y", "2d", 0, 0.5, 0.5], ["Se", "4i", 0.244, 0, 0.7031], ["Se", "8j", 0.2293, 0.3381, 0.7023]], "relaxed_in": "r²SCAN+rVV10", "starting_structure": "a calculated one from the Alexandria database"}, "values": {"electron_mass_mₑ": 0.54, "electron_masses_by_direction_mₑ": {"along b": 0.48, "along a": 0.49, "normal to the ab plane": 0.72}, "electron_density_of_states_mass_mₑ": 1.3, "effective_density_of_conduction_states_at_300_K_per_cm3": 3.9e+19, "conduction_bottom_at": "zone-boundary point k = (0, 1, 0)", "distance_to_the_next_conduction_band_eV": 0.29, "hole_mass_mₑ": 0.79, "hole_masses_by_direction_mₑ": {"along a": 0.57, "along b": 0.58, "normal to the ab plane": 3.2}, "hole_density_of_states_mass_mₑ": 1.5, "effective_density_of_valence_states_at_300_K_per_cm3": 4.4e+19, "valence_top_at": "Γ", "distance_to_the_next_valence_band_eV": 0.0}, "ground_state": {"method": "r²SCAN+rVV10", "program": "our DFT code", "energy_above_hull_meV_per_atom": 4, "magnetic_order_without_4f_moments": "none"}, "notes_on_the_results": {"notes": ["Two bands meet at the valence top, to within 5 meV."]}, "run_times": {"this_property": ["Our DFT code, r²SCAN+rVV10 single point with band energies, 6 runs (12 atoms, 3×3×3 k-mesh): from 10 s (bands at 300 k-points) to 33 s (bands at 320 k-points) on 16 vCPUs, summing to 1.7 min.", "BoltzTraP2, band interpolation and Boltzmann transport (12 atoms, 6 bands, 705 irreducible k-points): 25 s on 4 vCPUs (Intel Xeon).", "Together these used 29 vCPU-minutes."]}}